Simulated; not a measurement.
{"material": "amorphous SiO₂/largely crystalline HfO₂ with an oxide layer of 50% Be and 50% Ti", "family": "dipole layers between amorphous silica and largely crystalline hafnia", "design": {"dopant": "Ti", "codopant": "Be", "share": 50}, "added_cations_1e14_per_cm2": {"Be": 3.63, "Ti": 3.63}, "method": "Learned potentials made this structure. NEP89 quenched the two films, and PET-MAD relaxed them, and then, with every mass set to 25 u, melted the middle of the stack at 5000 K, held it at 3200 K for 4.5 ps, cooled it to 1400 K in 9 ps and then to 100 K, and relaxed it. r²SCAN at 500 eV (PAW, Γ point, dipole correction) then relaxed it for up to 12 steps, towards 0.12 eV/Å. Atoms tagged 0 stayed where the potentials put them, and those tagged 2 moved as one body. The undoped stacks' and crystalline oxides' values were calculated beforehand in the DFT code, with the same PAW files. A threshold shift is the vacuum step of a blank, which is the same stack with a layer of HfO₂, less this stack's.", "check_against_measurements": "This method missed its check: for six elements, differences between mean shifts were 0.32 V off, where 0.25 was allowed and predicting no change gives 0.44. That supports a large change's direction, and not its size. The other quantities are unchecked. No measured shift was compared for Be. Measured with Ti alone, in other stacks: about +0.25 V for 1 nm of its oxide (Maeng et al., Applied Physics Letters 96, 082905, 2010).", "limits": "There is no silicon channel, gate metal or fixed charge, and the layer was put at the interface by hand. The potentials have no explicit long-range electrostatics. PET-MAD's energies favour large dipoles more than r²SCAN's do, so it probably exaggerates differences between layers. The slab's free faces can set its gap. The melt's height is fixed by an assumed volume for each oxide, which the added thickness mostly repeats.", "note": "This is one small glass. Its step scatters from glass to glass by 0.6 to 1.2 V, depending on the layer, so only the mean of many is a prediction. A state's shares are as the DFT code divides it among the atoms, and another division would give other shares.", "zero_of_the_shifts": "The blank only adds HfO₂ to HfO₂, which should shift nothing, yet its vacuum step lies 0.26 ± 0.05 V from that of the stack with no layer, for an unknown cause. So the zero of these shifts is unsure by about that much, and those from the blank were mostly more negative than the measured ones.", "threshold_shift_of_all_cells_V": {"mean": 0.081, "standard_error": 0.068, "cells": 128, "mean_from_the_stack_with_no_layer": 0.345}, "r2SCAN": {"vacuum_step_hafnia_less_silica_eV": -1.759, "slab_gap_eV": 3.416, "highest_filled_state_shares": {"Si": 0.02, "O": 0.94, "Hf": 0.02, "Ti": 0.0, "Be": 0.02}, "lowest_empty_state_shares": {"Si": 0.01, "O": 0.18, "Hf": 0.04, "Ti": 0.76, "Be": 0.01}, "threshold_shift_V": -0.073, "largest_force_left_eV_per_angstrom": 0.113, "dopants": {"Be": {"effective_coordination_number": 3.27, "oxygen_bond_angstrom": 1.588, "share_of_its_oxygens_on_Si": 0.46, "share_of_its_oxygens_on_Hf": 0.69}, "Ti": {"effective_coordination_number": 4.23, "oxygen_bond_angstrom": 1.863, "share_of_its_oxygens_on_Si": 0.41, "share_of_its_oxygens_on_Hf": 0.59}}, "Si_O_Si_bridges": 41, "oxygens_on_one_Si": 14, "O_O_bonds": 0}, "structure_from_the_learned_potentials": {"cell_angstrom": [10.5, 10.5, 29.0], "elements": "Si O O O O Si O Si O O O O O O O O Si O O O O Si Si O Si Si Si Si O O O O O O O O O Si O O O Si Si O O O Si O Si Si Si Si O O Si O O O O O O O Si Si O O Si Si O Si O O Hf O O O Hf O O Hf O Hf Hf Hf O O O Hf Hf Hf O O O O O O O O O O O Hf O Hf Hf O O O Hf Hf O Hf O Hf O O O O O Hf Hf O O O O O Hf O O O O Hf Hf O Hf O O O O O O O Hf Hf Ti O Be O Ti O O O Be O O O Be O O Be Ti Ti O O", "tags": "11111001100110100000000001110111011111111100100110011011011010110000000121211111112121121212121212212222112111111121222221222111221221112222122211111111111111111111", "positions_angstrom": [[2.072, 2.648, 13.309], [5.295, 4.98, 11.99], [10.338, 9.397, 12.796], [2.836, 5.98, 12.415], [3.915, 10.287, 10.707], [8.188, 0.898, 7.129], [1.486, 5.811, 5.48], [6.603, 8.249, 12.933], [0.695, 5.411, 18.489], [5.612, 6.841, 7.476], [10.018, 4.666, 8.739], [9.956, 3.522, 11.552], [7.862, 2.313, 14.835], [2.063, 1.444, 8.1], [8.879, 9.128, 10.577], [3.98, 1.221, 6.151], [5.26, 0.381, 6.722], [0.76, 6.857, 7.795], [5.217, 0.581, 8.322], [10.128, 4.132, 6.233], [8.543, 2.496, 7.456], [6.962, 6.324, 8.275], [1.515, 7.2, 6.389], [6.756, 0.891, 6.317], [4.861, 9.972, 9.431], [1.593, 6.396, 11.477], [10.308, 1.974, 11.354], [6.823, 6.763, 15.742], [9.312, 0.175, 6.155], [2.984, 3.489, 12.24], [8.004, 5.17, 11.702], [1.939, 7.967, 11.297], [3.102, 7.544, 6.603], [1.106, 1.713, 12.343], [3.52, 7.479, 14.639], [3.088, 1.839, 14.21], [6.288, 9.489, 10.042], [9.469, 4.864, 12.28], [1.32, 10.326, 10.336], [0.036, 1.788, 9.733], [6.448, 5.588, 9.64], [3.936, 8.922, 14.096], [1.259, 4.335, 6.193], [4.125, 8.691, 8.738], [1.649, 5.683, 10.031], [7.865, 5.227, 7.41], [2.407, 1.551, 6.47], [0.302, 5.861, 15.615], [10.377, 4.34, 15.043], [0.943, 5.465, 8.616], [9.067, 4.085, 7.488], [7.752, 9.163, 9.428], [1.123, 3.623, 14.285], [0.387, 9.993, 8.019], [9.03, 9.863, 12.013], [6.848, 7.304, 14.238], [1.448, 0.438, 5.774], [7.697, 9.433, 12.873], [5.586, 3.002, 16.077], [7.754, 7.709, 8.708], [9.1, 0.981, 11.799], [8.077, 10.421, 8.474], [6.555, 5.718, 11.256], [3.856, 4.764, 12.743], [0.643, 8.482, 5.836], [5.111, 9.277, 6.398], [0.287, 9.986, 6.396], [4.492, 8.036, 7.281], [2.027, 2.975, 5.736], [0.948, 0.635, 9.02], [1.867, 4.512, 7.696], [9.664, 10.349, 15.345], [8.53, 9.69, 21.982], [8.234, 6.037, 16.072], [4.649, 9.683, 23.468], [8.86, 2.471, 19.89], [0.318, 1.147, 19.501], [6.095, 2.244, 19.616], [2.724, 9.805, 13.416], [2.435, 4.297, 18.634], [3.123, 6.265, 19.667], [4.932, 6.536, 17.896], [0.695, 0.928, 23.079], [1.984, 7.017, 15.775], [7.414, 0.941, 21.698], [7.711, 4.312, 18.355], [3.131, 5.703, 16.922], [5.946, 0.936, 23.092], [0.552, 9.812, 16.881], [3.287, 6.174, 21.988], [3.381, 9.838, 19.966], [1.84, 9.676, 23.506], [6.07, 6.281, 19.445], [4.649, 6.178, 23.469], [4.656, 4.402, 18.292], [1.841, 6.173, 23.506], [6.743, 10.272, 16.019], [7.094, 6.19, 23.52], [1.844, 2.675, 23.505], [8.903, 6.203, 19.887], [4.699, 4.434, 21.504], [0.697, 7.927, 23.083], [4.695, 0.931, 21.507], [0.696, 4.426, 23.082], [4.371, 1.05, 19.346], [7.686, 1.923, 17.308], [4.652, 2.686, 23.461], [9.606, 7.924, 17.343], [7.51, 3.751, 16.333], [2.545, 8.19, 19.234], [0.786, 3.061, 19.277], [7.629, 0.972, 19.052], [9.275, 4.638, 13.876], [9.663, 4.408, 19.216], [9.942, 0.94, 21.495], [3.328, 2.726, 19.872], [9.946, 7.935, 21.499], [4.699, 7.926, 21.51], [9.899, 9.69, 23.453], [5.946, 4.436, 23.094], [8.532, 6.19, 21.987], [9.641, 3.686, 16.321], [7.417, 7.938, 21.702], [7.095, 2.687, 23.514], [7.092, 9.687, 23.511], [8.404, 9.674, 19.884], [6.077, 4.325, 19.654], [5.996, 10.328, 18.69], [2.168, 0.926, 21.691], [9.9, 6.184, 23.46], [9.632, 0.495, 18.035], [8.53, 2.69, 21.983], [3.285, 9.677, 21.989], [6.22, 7.835, 16.789], [9.452, 8.076, 19.314], [1.771, 0.713, 18.298], [9.944, 4.438, 21.498], [2.173, 7.925, 21.698], [7.417, 4.443, 21.703], [2.169, 4.426, 21.692], [1.844, 0.474, 15.921], [9.902, 2.686, 23.455], [5.948, 7.933, 23.096], [3.285, 2.678, 21.984], [5.268, 9.806, 16.968], [3.976, 4.62, 14.352], [2.885, 0.447, 14.771], [0.66, 9.105, 19.404], [4.184, 3.997, 16.072], [4.124, 0.808, 17.379], [0.78, 8.522, 15.158], [4.176, 8.378, 18.007], [2.582, 1.356, 17.045], [0.12, 6.024, 12.093], [2.73, 3.064, 17.003], [5.125, 8.871, 13.031], [10.412, 9.423, 14.291], [6.597, 7.286, 11.648], [4.183, 9.915, 15.339], [9.585, 6.695, 16.389], [2.408, 9.662, 11.54], [8.156, 0.887, 15.786], [5.866, 5.474, 16.174], [1.806, 8.178, 17.359]]}, "structure_after_r2SCAN": {"cell_angstrom": [10.5, 10.5, 29.0], "elements": "Si O O O O Si O Si O O O O O O O O Si O O O O Si Si O Si Si Si Si O O O O O O O O O Si O O O Si Si O O O Si O Si Si Si Si O O Si O O O O O O O Si Si O O Si Si O Si O O Hf O O O Hf O O Hf O Hf Hf Hf O O O Hf Hf Hf O O O O O O O O O O O Hf O Hf Hf O O O Hf Hf O Hf O Hf O O O O O Hf Hf O O O O O Hf O O O O Hf Hf O Hf O O O O O O O Hf Hf Ti O Be O Ti O O O Be O O O Be O O Be Ti Ti O O", "tags": "11111001100110100000000001110111011111111100100110011011011010110000000121211111112121121212121212212222112111111121222221222111221221112222122211111111111111111111", "positions_angstrom": [[2.382, 2.552, 13.2], [5.353, 5.207, 11.995], [10.711, 9.371, 12.673], [2.74, 5.86, 12.534], [3.894, 10.287, 10.697], [8.188, 0.898, 7.129], [1.486, 5.811, 5.48], [6.983, 8.199, 12.935], [1.194, 5.285, 18.411], [5.612, 6.841, 7.476], [10.018, 4.666, 8.739], [10.16, 3.515, 11.605], [8.265, 2.26, 14.646], [2.063, 1.444, 8.1], [8.965, 9.162, 10.54], [3.98, 1.221, 6.151], [5.26, 0.381, 6.722], [0.76, 6.857, 7.795], [5.217, 0.581, 8.322], [10.128, 4.132, 6.233], [8.543, 2.496, 7.456], [6.962, 6.324, 8.275], [1.515, 7.2, 6.389], [6.756, 0.891, 6.317], [4.861, 9.972, 9.431], [1.618, 6.368, 11.48], [10.502, 1.975, 11.36], [7.275, 6.649, 15.678], [9.312, 0.175, 6.155], [3.271, 3.454, 12.167], [8.052, 4.993, 11.819], [2.085, 7.904, 11.279], [3.102, 7.544, 6.603], [1.38, 1.659, 12.223], [3.938, 7.372, 14.503], [3.415, 1.706, 14.037], [6.299, 9.484, 10.044], [9.576, 4.824, 12.317], [1.296, 10.259, 10.296], [0.089, 1.817, 9.732], [6.556, 5.576, 9.669], [4.279, 8.85, 13.995], [1.259, 4.335, 6.193], [4.125, 8.691, 8.738], [1.667, 5.653, 10.034], [7.865, 5.227, 7.41], [2.407, 1.551, 6.47], [0.748, 5.752, 15.546], [10.755, 4.252, 15.001], [0.943, 5.465, 8.616], [9.067, 4.085, 7.488], [7.771, 9.164, 9.436], [1.424, 3.487, 14.193], [0.387, 9.993, 8.019], [9.328, 9.83, 11.967], [7.242, 7.176, 14.168], [1.448, 0.438, 5.774], [8.108, 9.363, 12.959], [6.006, 2.886, 15.966], [7.754, 7.709, 8.708], [9.348, 0.953, 11.873], [8.077, 10.421, 8.474], [6.715, 5.734, 11.273], [3.968, 4.796, 12.747], [0.643, 8.482, 5.836], [5.111, 9.277, 6.398], [0.287, 9.986, 6.396], [4.492, 8.036, 7.281], [2.027, 2.975, 5.736], [0.948, 0.635, 9.02], [1.867, 4.512, 7.696], [10.044, 10.229, 15.257], [9.067, 9.518, 21.9], [8.696, 5.979, 16.032], [5.186, 9.511, 23.387], [9.391, 2.294, 19.789], [0.864, 1.018, 19.461], [6.652, 2.062, 19.509], [3.021, 9.69, 13.366], [2.928, 4.175, 18.586], [3.636, 6.129, 19.576], [5.423, 6.401, 17.841], [1.232, 0.757, 22.998], [2.444, 6.896, 15.682], [7.952, 0.769, 21.617], [8.169, 4.091, 18.254], [3.602, 5.608, 16.868], [6.484, 0.764, 23.011], [0.982, 9.7, 16.8], [3.824, 6.002, 21.906], [3.913, 9.675, 19.885], [2.378, 9.504, 23.425], [6.587, 6.098, 19.36], [5.187, 6.006, 23.388], [5.139, 4.264, 18.195], [2.379, 6.002, 23.425], [7.044, 10.128, 15.715], [7.632, 6.018, 23.439], [2.382, 2.503, 23.424], [9.411, 6.014, 19.795], [5.237, 4.262, 21.423], [1.235, 7.755, 23.002], [5.233, 0.759, 21.426], [1.234, 4.254, 23.001], [4.931, 0.88, 19.261], [8.19, 1.66, 17.072], [5.19, 2.514, 23.38], [10.096, 7.824, 17.28], [7.943, 3.584, 16.219], [3.035, 8.06, 19.124], [1.31, 2.934, 19.211], [8.19, 0.793, 18.891], [9.562, 4.584, 13.925], [10.156, 4.24, 19.069], [10.48, 0.769, 21.414], [3.88, 2.558, 19.787], [10.484, 7.763, 21.418], [5.237, 7.754, 21.428], [10.437, 9.518, 23.372], [6.483, 4.264, 23.013], [9.07, 6.018, 21.906], [10.076, 3.591, 16.31], [7.955, 7.766, 21.621], [7.632, 2.515, 23.433], [7.629, 9.515, 23.43], [8.889, 9.496, 19.8], [6.552, 4.14, 19.565], [6.529, 10.193, 18.493], [2.706, 0.754, 21.61], [10.438, 6.012, 23.379], [10.162, 0.342, 18.036], [9.068, 2.518, 21.902], [3.823, 9.505, 21.908], [6.677, 7.727, 16.716], [9.953, 7.905, 19.252], [2.274, 0.538, 18.242], [10.481, 4.266, 21.417], [2.71, 7.753, 21.616], [7.954, 4.271, 21.622], [2.706, 4.254, 21.611], [2.219, 0.42, 15.85], [10.44, 2.514, 23.374], [6.485, 7.762, 23.015], [3.822, 2.506, 21.903], [5.676, 9.672, 16.825], [4.187, 4.576, 14.339], [3.21, 0.347, 14.666], [1.161, 8.916, 19.357], [4.602, 3.898, 16.018], [4.581, 0.688, 17.302], [1.173, 8.381, 15.053], [4.651, 8.249, 17.908], [3.037, 1.222, 16.993], [0.098, 6.086, 12.04], [3.188, 2.948, 16.942], [5.531, 8.871, 13.007], [10.802, 9.308, 14.204], [6.99, 7.297, 11.603], [4.484, 9.8, 15.279], [10.056, 6.624, 16.295], [2.388, 9.638, 11.546], [8.46, 0.725, 15.466], [6.331, 5.352, 16.09], [2.287, 8.099, 17.238]]}, "run_times": ["melt and quench of 2 cells with the learned potential PET-MAD, 64 runs (164 atoms): 2,217 to 6,527 s each on 4 vCPUs (AMD EPYC, Intel Xeon).", "r²SCAN relaxation, 128 runs (164 atoms): 104 to 839 s each on 16 vCPUs (AMD EPYC, Intel Xeon).", "HSE06 single point, 4 runs (164 atoms): 380 to 562 s each on 16 vCPUs (AMD EPYC)."]}